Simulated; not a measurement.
{"what": "The passage of one Cl atom through graphene with a divacancy whose 4 rim atoms are replaced by N.", "series": ["Non-metal atoms through graphene with a divacancy whose 4 rim atoms are replaced by N (the atom changes)", "Cl atoms through openings in graphene (the opening changes)"], "method": "Plane-wave PAW DFT in VASP 6.6.1, with Gaussian smearing of 0.05 eV, and a correction of the energy for the cell's dipole. Structures, and every value that names no other method, are from r²SCAN+rVV10 on a shifted 2×2 k-mesh, at its own lattice constant. Structures, paths and vibrations are on quicker settings (450 eV, coarser grids and softer datasets), and the values under energies are single points at 500 eV. At each minimum and top the next lower total moment was tried too. So was the next higher, if the free guest and the empty sheet have that much, if moments were opposed, or if the gap for turning a spin was under 1.2 eV. Where a low-lying state had two or more unpaired electrons on separate atoms, one start with those opposed was tried as well. The values of HSE06+D3(BJ), rev-vdW-DF2, RPBE+D3(0) are single points at those structures, from r²SCAN+rVV10's lowest spin state and any of another total within 0.4 eV, and not their own minima or saddles. D3 is added by the library dftd3, with no three-body term. Each value under energies includes the change that r²SCAN+rVV10 gave on a shifted 4×4 k-mesh. The periodic cell is neutral, with one guest, and the sheet free-standing, with no substrate or field. Spin is collinear, with no spin–orbit coupling. Energies are static, with no zero-point or thermal terms, except where they say so.", "search": "The learned potential PET-MAD-S 1.6 proposed the structures: it dropped the atom on up to ten spots of each face (or of one, where they're alike) and put it at 16 random places in the sheet, all within 2.5 Å of the defect's middle, and relaxed 2 ways through, of which 1 had its minima relaxed in DFT. The minima and tops given here were then relaxed in r²SCAN+rVV10, with every atom free and the cell fixed, by our own optimiser. A hop's images were roughly relaxed across it, each with a spring to its proposed place, and its saddle was then converged with no spring. A saddle's order was tested only in the guest's own vibrations. The atom was also dropped into the widest channel in r²SCAN+rVV10 itself, and straight over the potential's best landing if that lay within the sheet and no other drop had reached it. The path is the lowest over all those hops, which may be joined through copies by symmetry. Hops that looked far lower than the highest weren't climbed. No path was tried on which the atom stays behind in place of one of the sheet's, or carries one away, so a lower route may exist.", "lab_check": "This kind missed its only measured barrier: r²SCAN+rVV10 gives 4.2 eV for H through flat graphene, four times the 1.0 eV that one lab infers for it (Sun et al., arXiv:1912.09220), perhaps of another process. H's binding to graphene is within 3% of a value inferred from its lifetime on graphite, and Si's bond in graphene's vacancy within 4% of its imaged length. Six of seven observed sites or moments are right. The exception is H on h-BN, which is seen on B in a thin film, and here rests unbonded. Nothing is checked for the chalcogenides, or for a barrier at a defect.", "known_errors": "The search can miss a lower path or minimum. Two random cases that were searched again, harder and from another seed, gave the same within 1 meV, which is too few to say how often. The cell's size is still untested for atoms. The other functionals are at the main one's lattice constant, so part of their spread is strain. In graphene and h-BN, RPBE gains about 0.8 eV for each Å by which the sheet's bonds lengthen in all, which can be most of a low barrier, and rev-vdW-DF2 a third of that. ", "definitions": "A minimum counts if the guest has pulled none of the sheet's atoms from its place and lies within 3.3 Å of the defect's axis, or else only where no other was found. A landing is the lowest such one that an atom dropped from that side relaxed into, which can lie within the sheet, or any lower one on the paths at over 0.5 Å from the middle on that side, if the way from there has the same top. A barrier is the path's top over that landing, so it leaves out the energy to get away again afterwards. The binding energy is the free atom's and the empty sheet's, less that of the deepest minimum that counts, which needn't lie on the path. A height is over the sheet's middle plane, as that lies about the atom. ", "doubts": ["Some of these results are doubtful; see the notes after them."], "empty_sheet": {"cell": "C66N4", "lattice_constant_A": 2.456, "faces_are_alike": true, "widest_straight_channel_radius_to_the_nuclei_A": 1.91, "buckling_A": 0.31, "cell_moment_muB": 0, "about": "It was relaxed from the lowest form that an earlier search, in our DFT code, had found from starts near the plain cut. One whose atoms have hopped to other sites could be lower.", "largest_move_as_the_opening_relaxed_A": 0.17}, "free_atom_moment_muB": {"r²SCAN+rVV10": 1.0, "HSE06+D3(BJ)": 1.0, "rev-vdW-DF2": 1.0, "RPBE+D3(0)": 1.0}, "outcome": "In r²SCAN+rVV10 the top lies 2.3 eV over the free atom, so a landed atom leaves the sheet more easily than it passes, unless leaving has as high a barrier, which wasn't calculated.", "energies": {"barrier_from_above_eV": {"r²SCAN+rVV10": 3.05, "HSE06+D3(BJ)": 3.29, "rev-vdW-DF2": 2.69, "RPBE+D3(0)": 3.15}, "binding_energy_eV": {"r²SCAN+rVV10": 0.79, "HSE06+D3(BJ)": 0.59, "rev-vdW-DF2": 0.96, "RPBE+D3(0)": 0.81}, "top_over_the_free_atom_eV": {"r²SCAN+rVV10": 2.26, "HSE06+D3(BJ)": 2.7, "rev-vdW-DF2": 1.73, "RPBE+D3(0)": 2.34}, "deepest_minimum_over_half_a_molecule_of_Cl₂_eV": {"r²SCAN+rVV10": 0.5, "HSE06+D3(BJ)": 0.73, "rev-vdW-DF2": 0.46, "RPBE+D3(0)": 0.49}, "top_over_half_a_molecule_of_Cl₂_eV": {"r²SCAN+rVV10": 3.55, "HSE06+D3(BJ)": 4.02, "rev-vdW-DF2": 3.14, "RPBE+D3(0)": 3.64}, "deepest_minimum_over_an_adatom_on_the_perfect_sheet_eV": {"r²SCAN+rVV10": 0.1, "HSE06+D3(BJ)": 0.09, "rev-vdW-DF2": 0.11, "RPBE+D3(0)": 0.18}, "top_over_an_adatom_on_the_perfect_sheet_eV": {"r²SCAN+rVV10": 3.15, "HSE06+D3(BJ)": 3.38, "rev-vdW-DF2": 2.79, "RPBE+D3(0)": 3.33}}, "agreement": {"barrier_from_above": "The 4 functionals span 0.60 eV (20% of r²SCAN+rVV10's value), and agree on the sign.", "binding_energy": "The 4 functionals span 0.37 eV (47% of r²SCAN+rVV10's value), and agree on the sign.", "top_over_the_free_atom": "The 4 functionals span 0.97 eV (43% of r²SCAN+rVV10's value), and agree on the sign."}, "the_guest's_vibrations_per_cm": {"about": "Harmonic, and negative where imaginary. The sheet is held still, so the top's lowest, which is taken as the one along the path, can be real. Those under about 100, or 200 for H, are within the noise.", "at_the_landing_from_above": [59, 88, 134], "at_the_top": [100, 212, 453]}, "what_zero_point_energy_would_add_to_the_barrier_eV": 0.02, "rates": {"about": "Passages a second of an atom at the upper landing, by harmonic transition-state theory with no tunnelling: the prefactor times exp(−barrier/kT). The prefactor has only the guest's own vibrations and zero-point energy, with the sheet held still and soft or imaginary modes taken as at least 50 cm⁻¹, so it's rough, by a factor of ten or more. It leaves out getting away on the far side, and the atom's leaving, pairing or etching the sheet by easier ways.", "at_25_C": {"log10_of_the_prefactor_per_s": 11.3, "log10_of_the_rate_per_s": {"r²SCAN+rVV10": -40.3, "HSE06+D3(BJ)": -44.4, "rev-vdW-DF2": -34.2, "RPBE+D3(0)": -42.0}, "spread_in_decades": 10.1}, "at_400_C": {"log10_of_the_prefactor_per_s": 11.3, "log10_of_the_rate_per_s": {"r²SCAN+rVV10": -11.5, "HSE06+D3(BJ)": -13.3, "rev-vdW-DF2": -8.8, "RPBE+D3(0)": -12.3}, "spread_in_decades": 4.5}}, "landing_from_above": {"height_A": 2.33, "nearest_neighbours_A": {"N": [2.4]}, "moment_in_the_guest's_paw_sphere_muB": 0.48, "guest_bader_charge_e": -0.29, "largest_move_of_a_sheet_atom_A": 0.43, "cell_moment_muB": {"r²SCAN+rVV10": 1.0, "HSE06+D3(BJ)": 1.0, "rev-vdW-DF2": 1.0, "RPBE+D3(0)": 1.0}}, "top_of_the_path": {"height_A": -0.01, "nearest_neighbours_A": {"N": [1.94, 1.96]}, "moment_in_the_guest's_paw_sphere_muB": 0.28, "guest_bader_charge_e": 0.38, "largest_move_of_a_sheet_atom_A": 0.92, "cell_moment_muB": {"r²SCAN+rVV10": 1.0, "HSE06+D3(BJ)": 1.0, "rev-vdW-DF2": 0.91, "RPBE+D3(0)": 0.92}, "about_the_moments": "On the finer k-mesh r²SCAN+rVV10 gives the cell 0.75 μB, so these moments come partly from the coarser one.", "energy_of_deforming_the_sheet_alone_eV": 1.3}, "path": {"about": "From above to below, in r²SCAN+rVV10 on the quicker settings and the coarser mesh. Energies count from the landing from above, and the images' include the smearing's entropy. Images are only roughly relaxed, on springs, and can lie a few per cent over a saddle. Of two humps in a hop that mirror each other only one was climbed.", "steps": [{"minimum_eV": 0.0, "height_A": 2.33, "nearest_neighbours_A": {"N": [2.4]}}, {"hop": "climbed", "top_eV": 3.06, "images_height_A": [2.33, 1.93, 1.45, 1.01, 0.54, 0.1, -0.01, -0.5, -0.96, -1.4, -1.91, -2.33], "images_eV": [0.0, 0.16, 0.64, 1.64, 2.85, 3.08, 3.06, 2.91, 1.77, 0.73, 0.17, 0.0], "images_cell_moment_muB": [1.0, 1.0, 1.0, 1.0, 1.0, 1.0, 1.0, 1.0, 1.0, 1.0, 1.0, 1.0]}, {"minimum_eV": 0.0, "height_A": -2.33, "nearest_neighbours_A": {"N": [2.4]}}], "crosses_this_far_from_the_axis_A": 0.0}, "structures": {"about": "Cartesian positions in Å, from r²SCAN+rVV10, of the guest and then of 24 of the sheet's atoms about its way.", "cell": [[14.737, 0.0, 0.0], [-7.368, 12.762, 0.0], [0.0, 0.0, 14.0]], "empty": ["C -1.75 2.47 -0.07", "N -0.57 1.83 -0.16", "C -1.82 3.90 -0.04", "C 1.82 -3.90 0.04", "N 0.57 -1.83 0.15", "C 1.75 -2.47 0.07", "N 1.87 0.42 -0.16", "C 3.02 -0.28 -0.07", "C 0.58 2.49 -0.13", "C 1.87 1.75 -0.13", "C -0.60 4.62 -0.05", "C 0.62 3.92 -0.06", "C 2.99 -1.72 0.00", "C 4.29 0.38 -0.04", "C 3.08 2.50 -0.06", "C -4.29 -0.38 0.04", "C -4.31 -1.79 0.05", "C -3.08 -2.50 0.06", "C -3.02 0.28 0.07", "N -1.87 -0.42 0.15", "C -2.99 1.73 0.00", "C -0.62 -3.92 0.06", "C -1.87 -1.75 0.13", "C -0.58 -2.49 0.13"], "landing_from_above": ["Cl -0.61 0.68 2.37", "C -1.77 2.47 0.12", "N -0.58 1.85 0.28", "C -1.82 3.90 0.06", "C 1.82 -3.90 -0.07", "N 0.57 -1.83 -0.23", "C 1.75 -2.47 -0.11", "N 1.87 0.42 0.19", "C 3.02 -0.28 0.08", "C 0.59 2.48 0.20", "C 1.87 1.74 0.19", "C -0.60 4.62 0.06", "C 0.62 3.91 0.08", "C 2.99 -1.73 -0.02", "C 4.29 0.38 0.07", "C 3.08 2.49 0.10", "C -4.29 -0.38 -0.05", "C -4.30 -1.79 -0.07", "C -3.07 -2.49 -0.09", "C -3.02 0.28 -0.08", "N -1.87 -0.41 -0.22", "C -3.00 1.73 0.03", "C -0.62 -3.91 -0.10", "C -1.86 -1.74 -0.19", "C -0.58 -2.48 -0.19"], "top_of_the_path": ["Cl -0.01 0.00 -0.01", "C -1.78 2.52 0.38", "N -0.61 1.98 0.75", "C -1.82 3.94 0.22", "C 1.82 -3.94 -0.21", "N 0.61 -1.98 -0.75", "C 1.78 -2.52 -0.37", "N 1.88 0.45 0.28", "C 2.99 -0.30 0.04", "C 0.61 2.57 0.53", "C 1.85 1.82 0.40", "C -0.61 4.66 0.24", "C 0.63 3.96 0.33", "C 2.98 -1.73 -0.18", "C 4.27 0.37 0.08", "C 3.07 2.52 0.28", "C -4.27 -0.37 -0.08", "C -4.29 -1.78 -0.17", "C -3.07 -2.52 -0.28", "C -2.99 0.31 -0.04", "N -1.88 -0.45 -0.29", "C -2.98 1.74 0.18", "C -0.63 -3.96 -0.33", "C -1.85 -1.82 -0.40", "C -0.61 -2.57 -0.53"]}, "notes_on_the_results": {"doubts": ["1 of the proposed minima didn't relax in DFT, and could be lower."]}, "run_times": ["r²SCAN+rVV10 relaxations of the perfect sheet's unit in VASP, at eight lattice constants (2 atoms): 292 s on 8 vCPUs (AMD EPYC).", "r²SCAN+rVV10 relaxation in VASP, with any trials of other spin states, 8 runs (70 to 71 atoms): 921 to 23,065 s each on 16 vCPUs (AMD EPYC, Intel Xeon).", "a search for resting places and paths, by the learned potential PET-MAD-S 1.6 (71 atoms): 640 s on 8 vCPUs (AMD EPYC).", "r²SCAN+rVV10 relaxation of one image across its path, in VASP, 10 runs (71 atoms): 1,045 to 5,442 s each on 16 vCPUs (AMD EPYC, Intel Xeon).", "r²SCAN+rVV10 search for a saddle in VASP, with the guest's vibrations and any trials of other spin states there (71 atoms): 7,633 s on 16 vCPUs (AMD EPYC).", "single points in VASP, with any trials of other spin states, by r²SCAN+rVV10, rev-vdW-DF2, RPBE+D3(0), 3 runs (70 to 71 atoms): 3,658 to 11,123 s each on 16 vCPUs (AMD EPYC, Intel Xeon).", "single points in VASP, with any trials of other spin states, by r²SCAN+rVV10, HSE06+D3(BJ), 3 runs (70 to 71 atoms): 1,982 to 3,554 s each on 32 vCPUs (AMD EPYC).", "single points in VASP, with any trials of other spin states, by r²SCAN+rVV10 (70 atoms): 2,189 s on 16 vCPUs (Intel Xeon).", "the guest's vibrations by finite differences, in r²SCAN+rVV10, in VASP (71 atoms): 1,723 s on 16 vCPUs (Intel Xeon).", "single points in VASP, with any trials of other spin states, by r²SCAN+rVV10, rev-vdW-DF2, RPBE+D3(0), 2 runs (1 to 2 atoms): 192 to 544 s each on 8 vCPUs (AMD EPYC).", "single points in VASP, with any trials of other spin states, by r²SCAN+rVV10, HSE06+D3(BJ), 2 runs (1 to 2 atoms): 138 to 360 s each on 8 vCPUs (AMD EPYC, Intel Xeon).", "single points in VASP, with any trials of other spin states, by r²SCAN+rVV10 (1 atoms): 139 s on 8 vCPUs (AMD EPYC).", "r²SCAN+rVV10 relaxation in VASP, with any trials of other spin states (2 atoms): 203 s on 8 vCPUs (Intel Xeon)."]}